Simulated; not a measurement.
{"formula": "Cs2NaBiCl6", "space_group": "Fm-3m", "property": "relaxed structure and ground state", "method": {"name": "r²SCAN0", "program": "dft", "in_general": "The crystal is relaxed with density functional theory in a plane-wave PAW code, using r²SCAN0, a hybrid of r²SCAN with a quarter of exact exchange, with spin. DFT starts from a learned potential's guess (PET-MAD or PET-OMat) where that lies near the starting structure, and from the starting structure too where the guess goes far. A few collinear magnetic orders are tried wherever a moment survives, and the relaxation keeps the starting symmetry unless such an order lowers it. All this is at 0 K, for perfectly ordered crystals, without zero-point energy, spin–orbit coupling, a Hubbard U or long-range dispersion forces. Here r²SCAN relaxes each crystal first and searches its magnetic orders. r²SCAN0 then relaxes it again on a coarser k-mesh, and its energy is corrected to the usual mesh by the change that r²SCAN shows between the two. In HSE06, where we tested it, that leaves an error of about 2 meV per atom in an insulator, and up to 20 in a metal. Where both functionals give a crystal no moments and a gap of over 0.15 eV, and r²SCAN shows that the coarser mesh displaces its structure, that is corrected in the same way.", "caveats": ["Spin–orbit coupling, which is left out, may narrow this gap. In our tests on 266 insulators with bismuth, pooled over methods from PBE and r²SCAN to hybrids and G₀W₀, it took 0.45 eV off the gap in the median, and up to 1.7."]}, "values": {"volume_Å3_per_atom": 32.03, "density_g_per_cm3": 3.68, "formation_energy_eV_per_atom": -1.873, "band_gap_eV": 5.68, "least_direct_gap_eV": 5.86, "magnetic_order": "none"}, "structure": {"cell": {"a": 10.861}, "sites": [["Cs", "8c", 0.25, 0.25, 0.25], ["Na", "4a", 0, 0, 0], ["Bi", "4b", 0.5, 0.5, 0.5], ["Cl", "24e", 0.2523, 0, 0]], "relaxed_in": "r²SCAN0", "starting_structure": "a measured one from the Crystallography Open Database", "before_relaxation": {"space_group": "Fm-3m", "cell": {"a": 10.843}, "sites": [["Cs", "8c", 0.25, 0.25, 0.25], ["Na", "4a", 0, 0, 0], ["Bi", "4b", 0.5, 0.5, 0.5], ["Cl", "24e", 0.2523, 0, 0]]}}, "measured": ["Measured at 298 K: a = 10.843 Å (Majher et al., Chemistry of Materials, 2019; COD 4002957). The relaxed volume is 0.5% larger. In the measured cell, the relaxed fractional coordinates put every atom within 0.01 Å of its measured place."], "notes_on_the_results": {"notes": ["Relaxed Cs₂NaBiCl₆: space group Fm-3m, 10 atoms in the primitive cell, 32.03 Å³ per atom, 3.68 g/cm³", "Neighbours: Cs has 12 Cl at 3.84 Å [CsCl₁₂ cuboctahedron]. Na has 6 Cl at 2.74 Å [NaCl₆ octahedron]. Bi has 6 Cl at 2.69 Å [BiCl₆ octahedron]. Cl has 1 Bi at 2.69 Å, 1 Na at 2.74 Å and 4 Cs at 3.84 Å.", "Formation energy: −1.873 eV per atom, from bcc Cs (space group Im-3m), bcc Na (space group Im-3m), rhombohedral Bi (space group R-3m) and Cl₂ molecules.", "Magnetism: no moments.", "r²SCAN had relaxed the crystal to 32.23 Å³ per atom.", "Band gap (r²SCAN0): 5.68 eV, indirect, from W to L. The least direct gap is 5.86 eV, at L. Spin–orbit coupling, which is left out, may narrow this gap. In our tests on 266 insulators with bismuth, pooled over methods from PBE and r²SCAN to hybrids and G₀W₀, it took 0.45 eV off the gap in the median, and up to 1.7. On this structure r²SCAN's gap is 4.21 eV, and its least direct gap is 4.37 eV."]}, "run_times": {"this_calculation": ["r²SCAN single point, 4 runs (10 atoms): from 4 s (2×2×2 k-mesh) to 7 s (5×5×5 k-mesh) on 4 vCPUs (AMD EPYC), summing to 21 s.", "r²SCAN relaxation (10 atoms, 3×3×3 k-mesh, 4 steps): 12 s on 4 vCPUs (AMD EPYC).", "r²SCAN0 relaxation (10 atoms, 2×2×2 k-mesh, 4 steps): 14 s on 16 vCPUs (Intel Xeon).", "r²SCAN single point with band energies, 2 runs (10 atoms, 3×3×3 k-mesh): 5 s (bands at 13 k-points) and 6 s (bands at 22 k-points) on 4 vCPUs (AMD EPYC).", "r²SCAN0 single point with band energies (10 atoms, 16 k-points, bands at 2 k-points): 13 s on 16 vCPUs (Intel Xeon).", "Together these used 10 vCPU-minutes."]}}